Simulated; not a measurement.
{"formula": "FeRuRh2", "space_group": "I4/mmm", "property": "magnetic ground state among collinear orders", "method": {"name": "r²SCAN", "program": "dft", "known_error": "On metals of V to Ni other than oxides and halides in our tests, it told rightly whether a magnet has a net moment or is an antiferromagnet in 82 of 96, made strong magnets' net moments 14% too large on average, and gave moments to 13 of 22 that have no magnetic order. Its competing phases and elements may have used any of our builds. Put on one zero, their energies agreed within 0.13 meV per atom in nine of ten, but about one magnetic run in fifty ended in another state."}, "notes": ["The moments are spins alone, and a site's is that within a sphere whose radius is about 0.4 of its atom's shortest bond.", "r²SCAN puts the magnetic metals Cr, Fe and Co too low in energy beside many of their compounds, so one that has been made can seem unstable, most of all where that element is among its competing phases.", "Plain r²SCAN's moments in the antiferromagnetic metals that we tested were about right where the measured ones are large, but 1 to 2 μB too high where those are about 2 μB or less. Plain r²SCAN also gives moments, small or large, to many metals that have no magnetic order."], "caution": "Some of these results are doubtful; see the notes after them.", "structure": {"cell": {"a": 3.751, "c": 7.601}, "sites": [["Fe", "2a", 0, 0, 0], ["Ru", "2b", 0, 0, 0.5], ["Rh", "4d", 0, 0.5, 0.25]], "relaxed_in": "r²SCAN", "starting_structure": "a calculated one from the Alexandria database"}, "values": {"magnetic_order": "antiferromagnetic", "kind_of_order_is_decided_in_this_method": true, "net_moment_μB_per_formula_unit": 0.0, "site_moments_μB": {"Fe": [3.23, -3.23], "Rh": [0.1, -0.1]}, "list_of_orders": [{"order": "the ground state's order (spins opposed in half of the Fe–Fe pairs at 3.76 Å and half at 4.62 Å)", "energy_meV_per_magnetic_atom": -40}, {"order": "spins opposed in half of the Fe–Fe pairs at 3.76 Å and 1/4 at 4.62 Å", "energy_meV_per_magnetic_atom": -36}, {"order": "spins opposed in none of the Fe–Fe pairs at 3.76 Å and all at 4.62 Å", "energy_meV_per_magnetic_atom": -24}, {"order": "spins opposed in all of the Fe–Fe pairs at 3.76 Å and half at 4.62 Å", "energy_meV_per_magnetic_atom": -5.0}, {"order": "parallel spins", "energy_meV_per_magnetic_atom": 0}]}, "ground_state": {"method": "r²SCAN", "program": "dft", "energy_above_hull_meV_per_atom": 105}, "notes_on_the_results": {"notes": ["By their coarse meshes of k-points, the list's energies can be several meV off.", "Spins are opposed in half of the Fe–Fe pairs at 3.75 Å and in half at 4.63 Å. The spins form alternating (101) layers, 3.4 Å apart.", "This is the lowest state found from seven collinear starts. The list's distances and energies, per Fe, are from rougher runs with fewer k-points, on the structure relaxed from parallel spins. With the two compared states relaxed and with the full k-points, this state lies 45 meV per Fe below parallel spins. The list leaves out further states, from +15.9 up.", "By our own fit to the orders' energies, the couplings compete. So a non-collinear order, which this search leaves out, is likely to be lower.", "In its magnetic order, a distortion strains the crystal by up to 0.4% and shifts atoms by up to 0.01 Å, which is averaged out in the structure that is given."]}}